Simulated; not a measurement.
{"material": "amorphous P₂O₅ on Si", "family": "amorphous insulators on silicon, germanium and other cubic channels", "design": {"channel": "Si", "host": "P", "guest": null, "share": 0.3, "nitrogen": 0}, "what": "one periodic stack of amorphous P₂O₅ and Si(001), with two interfaces", "formula": "O101P34Si88", "method": "A stack is periodic, with two abrupt interfaces on Si(001), and has no native oxide, interlayer, hydrogen or fixed charge. The insulator has just enough extra anions to take the electrons of the faces' cut bonds. The insulator was melted and quenched between the faces by the learned potential PET-MAD, with every mass set to 25 u, under restraints that keep the channel whole, its back bonds free of anions, the anions apart and the film unpolarised. Then r²SCAN relaxed it for up to about eight steps at one k-point, with the channel's inner planes held, and lined up the two sides by the potentials at their atoms. The insulator's edges are medians over 6 cells of the glass alone, which PET-MAD quenched and r²SCAN relaxed. They are from PBE0 with 1/ε∞ of exact exchange, in one snapshot of PET-MAD's zero-point and 300 K vibrations. The channel's edges are HSE06's at r²SCAN's lattice, with the valence edge raised as spin–orbit coupling raises r²SCAN's. The code is our DFT code, but for the channel's lattice and spin–orbit shift and the glass's ε∞, which are VASP's.", "check_against_measurements": {"summary": "This method failed its check, against internal photoemission from one group on 12 channels and photoemission from seven groups on silicon. Between channels, a change in the insulator's conduction edge over the channel's valence edge was 0.68 eV off (root mean square), where 0.5 was allowed and predicting no change gives 0.70. A change of insulator was 0.69 eV off for electrons, against 0.64, and 0.87 for holes, against 0.92. Without silica, both were about twice as far off as predicting no change. Against internal photoemission, the conduction edges of insulators other than silica lay 0.5 eV too low on silicon, on average, and 0.5 eV too high on germanium. Barriers for holes were 0.7 eV too high on average, and Al₂O₃'s and HfO₂'s on silicon 0.9 to 2.3 eV too high. Nine of the alloy channels weren't compared, SiGe among them. The channel's gap, which the barrier for electrons subtracts, is unchecked, as are the density, the permittivity and the bonds.", "properties": {}}, "caveats": ["The potential feels no long-range field, and it sets where the ions near the interface end up, and so the interface's dipole. Melting eight pairs again in r²SCAN moved their mean barriers by up to 0.7 eV, and the standard errors leave that out.", "A stack has a gap if r²SCAN gives it over 0.3 eV at its one k-point. The others are averaged in, and the mean is unsound if they are the majority.", "By our own rule, a cell is partly crystallised if its cations' strongest Bragg peak is over half a perfect crystal's. Glassy ones have 0.15 to 0.4 of it, and some lie between.", "The hybrid's gaps of these glasses can miss those of real films by about 2 eV either way. Silica's is 9.9 eV against a measured 8.9 (Afanas'ev and Stesmans, 2000)."], "this_stack": {"electron_barrier_ev": null, "hole_barrier_ev": null, "r2scan_gap_at_one_k_point_ev": 0.164}, "mean_of_all_stacks": {"electron_barrier_ev": null, "hole_barrier_ev": null, "percent_with_a_gap": 0.0}, "partly_crystallised": false, "strongest_bragg_peak_of_the_cations": 0.264, "mean_atom_of_the_channel_faces": {"bonds_to_insulator_anions": 2.188, "bonds_to_insulator_cations": 0.0, "bonds_along_the_face": 0.0, "share_with_under_four_bonds": 0.0}, "largest_force_left_ev_angstrom": 0.199, "quench_ps": 14.7, "structure_from_learned_potential": {"lattice_angstrom": [[10.88, 0.0, 0.0], [0.0, 10.88, 0.0], [0.0, 0.0, 35.308]], "sites_fractional": [["Si", 0.0181, 0.0209, 0.3822], ["Si", 0.2211, 0.2339, 0.3836], ["Si", 0.988, 0.4812, 0.3762], ["Si", 0.2721, 0.7696, 0.3822], ["Si", 0.4775, 0.9786, 0.3819], ["Si", 0.773, 0.2856, 0.3817], ["Si", 0.5378, 0.5203, 0.3828], ["Si", 0.73, 0.74, 0.3795], ["Si", 0.1266, 0.3701, 0.3417], ["Si", 0.3746, 0.1313, 0.348], ["Si", 0.1265, 0.8762, 0.3458], ["Si", 0.377, 0.6179, 0.3485], ["Si", 0.6325, 0.3821, 0.3419], ["Si", 0.8693, 0.1258, 0.3475], ["Si", 0.6205, 0.8781, 0.3434], ["Si", 0.8755, 0.6299, 0.3445], ["Si", 0.9955, 0.2453, 0.3068], ["Si", 0.2523, 0.0037, 0.3082], ["Si", 0.0024, 0.7528, 0.3076], ["Si", 0.2533, 0.5004, 0.3078], ["Si", 0.5005, 0.2513, 0.3085], ["Si", 0.7494, 0.002, 0.3078], ["Si", 0.4965, 0.746, 0.3077], ["Si", 0.7552, 0.5061, 0.3053], ["Si", 0.125, 0.125, 0.2696], ["Si", 0.375, 0.375, 0.2696], ["Si", 0.125, 0.625, 0.2696], ["Si", 0.375, 0.875, 0.2696], ["Si", 0.625, 0.125, 0.2696], ["Si", 0.875, 0.375, 0.2696], ["Si", 0.625, 0.625, 0.2696], ["Si", 0.875, 0.875, 0.2696], ["Si", 0.0, 0.0, 0.2311], ["Si", 0.25, 0.25, 0.2311], ["Si", 0.0, 0.5, 0.2311], ["Si", 0.25, 0.75, 0.2311], ["Si", 0.5, 0.0, 0.2311], ["Si", 0.75, 0.25, 0.2311], ["Si", 0.5, 0.5, 0.2311], ["Si", 0.75, 0.75, 0.2311], ["Si", 0.125, 0.375, 0.1926], ["Si", 0.375, 0.125, 0.1926], ["Si", 0.125, 0.875, 0.1926], ["Si", 0.375, 0.625, 0.1926], ["Si", 0.625, 0.375, 0.1926], ["Si", 0.875, 0.125, 0.1926], ["Si", 0.625, 0.875, 0.1926], ["Si", 0.875, 0.625, 0.1926], ["Si", 0.0, 0.25, 0.1541], ["Si", 0.25, 0.0, 0.1541], ["Si", 0.0, 0.75, 0.1541], ["Si", 0.25, 0.5, 0.1541], ["Si", 0.5, 0.25, 0.1541], ["Si", 0.75, 0.0, 0.1541], ["Si", 0.5, 0.75, 0.1541], ["Si", 0.75, 0.5, 0.1541], ["Si", 0.125, 0.125, 0.1156], ["Si", 0.375, 0.375, 0.1156], ["Si", 0.125, 0.625, 0.1156], ["Si", 0.375, 0.875, 0.1156], ["Si", 0.625, 0.125, 0.1156], ["Si", 0.875, 0.375, 0.1156], ["Si", 0.625, 0.625, 0.1156], ["Si", 0.875, 0.875, 0.1156], ["Si", 0.001, 0.9995, 0.0749], ["Si", 0.2526, 0.2508, 0.0749], ["Si", 0.9947, 0.5035, 0.0765], ["Si", 0.2495, 0.7505, 0.0763], ["Si", 0.4998, 0.001, 0.0763], ["Si", 0.7572, 0.2511, 0.0744], ["Si", 0.5027, 0.4984, 0.0741], ["Si", 0.7503, 0.7488, 0.0747], ["Si", 0.1233, 0.382, 0.0404], ["Si", 0.382, 0.1267, 0.0353], ["Si", 0.1328, 0.8802, 0.0362], ["Si", 0.37, 0.6242, 0.0362], ["Si", 0.6404, 0.3796, 0.0344], ["Si", 0.883, 0.1255, 0.0328], ["Si", 0.6191, 0.8735, 0.0364], ["Si", 0.8694, 0.6196, 0.035], ["Si", 0.0229, 0.1542, 0.9791], ["Si", 0.2623, 0.0023, 0.9942], ["Si", 0.0174, 0.7362, 0.0005], ["Si", 0.2131, 0.5263, 0.9996], ["Si", 0.5326, 0.2302, 0.9978], ["Si", 0.7247, 0.0171, 0.9981], ["Si", 0.464, 0.7778, 0.9977], ["Si", 0.7567, 0.4802, 0.981], ["O", 0.0772, 0.5429, 0.4085], ["O", 0.2487, 0.3483, 0.8002], ["P", 0.5919, 0.6355, 0.9342], ["P", 0.3331, 0.4738, 0.7921], ["O", 0.7405, 0.3459, 0.578], ["O", 0.895, 0.8409, 0.48], ["O", 0.5338, 0.0345, 0.4218], ["O", 0.3379, 0.5662, 0.4952], ["P", 0.0941, 0.655, 0.4365], ["O", 0.5031, 0.7264, 0.9552], ["O", 0.8065, 0.1629, 0.6637], ["O", 0.2633, 0.4615, 0.9599], ["O", 0.0293, 0.2756, 0.9515], ["O", 0.8999, 0.5207, 0.6184], ["O", 0.6118, 0.7841, 0.5609], ["O", 0.0891, 0.6552, 0.7291], ["O", 0.9073, 0.902, 0.8998], ["O", 0.9536, 0.9692, 0.421], ["O", 0.0122, 0.167, 0.7038], ["O", 0.3498, 0.5168, 0.6209], ["P", 0.8665, 0.478, 0.6614], ["O", 0.5664, 0.3237, 0.8912], ["P", 0.6317, 0.2203, 0.5048], ["O", 0.5949, 0.9634, 0.6039], ["P", 0.2154, 0.468, 0.9183], ["O", 0.1766, 0.5704, 0.667], ["O", 0.7353, 0.4764, 0.6673], ["O", 0.892, 0.3736, 0.3884], ["O", 0.2546, 0.6092, 0.9086], ["O", 0.6359, 0.9175, 0.4761], ["O", 0.2781, 0.7424, 0.6234], ["O", 0.4816, 0.2967, 0.9586], ["O", 0.5277, 0.7461, 0.6273], ["O", 0.3757, 0.526, 0.8278], ["O", 0.9283, 0.095, 0.7716], ["O", 0.3663, 0.9658, 0.8811], ["O", 0.4117, 0.8723, 0.574], ["O", 0.9967, 0.7492, 0.419], ["O", 0.0265, 0.3898, 0.826], ["O", 0.1981, 0.9765, 0.5897], ["O", 0.1503, 0.7867, 0.7819], ["O", 0.7774, 0.9468, 0.9595], ["O", 0.9391, 0.3524, 0.6639], ["O", 0.758, 0.1807, 0.5039], ["P", 0.1032, 0.6177, 0.5581], ["P", 0.5345, 0.8333, 0.5969], ["O", 0.1241, 0.1225, 0.3915], ["O", 0.4101, 0.0918, 0.5932], ["P", 0.2233, 0.71, 0.8789], ["O", 0.6961, 0.6099, 0.9649], ["O", 0.2607, 0.376, 0.8923], ["P", 0.0501, 0.0747, 0.8486], ["O", 0.0858, 0.9529, 0.8237], ["O", 0.3133, 0.7244, 0.7321], ["P", 0.2445, 0.967, 0.9048], ["P", 0.6221, 0.2898, 0.5834], ["O", 0.1906, 0.0071, 0.7597], ["P", 0.9608, 0.3849, 0.9311], ["O", 0.4027, 0.9505, 0.4725], ["O", 0.5316, 0.441, 0.4233], ["P", 0.2808, 0.0045, 0.4915], ["O", 0.3542, 0.7469, 0.8622], ["P", 0.2116, 0.6846, 0.7557], ["O", 0.3753, 0.8736, 0.392], ["O", 0.2111, 0.5655, 0.7785], ["O", 0.6921, 0.38, 0.9503], ["O", 0.5618, 0.2433, 0.544], ["P", 0.0633, 0.6559, 0.6867], ["P", 0.2355, 0.6194, 0.6298], ["O", 0.9587, 0.6042, 0.5578], ["P", 0.906, 0.9206, 0.9406], ["O", 0.1973, 0.8311, 0.9057], ["O", 0.9842, 0.0371, 0.9519], ["P", 0.9045, 0.8466, 0.4396], ["O", 0.7866, 0.819, 0.4148], ["O", 0.889, 0.3512, 0.8982], ["P", 0.8911, 0.2318, 0.6873], ["P", 0.5649, 0.3707, 0.9294], ["O", 0.0722, 0.2824, 0.7633], ["P", 0.1156, 0.3104, 0.8082], ["O", 0.1738, 0.9321, 0.4826], ["O", 0.3999, 0.4479, 0.7569], ["O", 0.4831, 0.0647, 0.6623], ["O", 0.5133, 0.51, 0.9338], ["O", 0.504, 0.5858, 0.5691], ["O", 0.6271, 0.121, 0.9827], ["P", 0.201, 0.2573, 0.4657], ["O", 0.5303, 0.8815, 0.8352], ["O", 0.6234, 0.6406, 0.3899], ["P", 0.4286, 0.4828, 0.5869], ["O", 0.2652, 0.3461, 0.4955], ["O", 0.5338, 0.1333, 0.4844], ["P", 0.2734, 0.4739, 0.5169], ["O", 0.8989, 0.4578, 0.9649], ["O", 0.5122, 0.3763, 0.5992], ["O", 0.9611, 0.8073, 0.9626], ["O", 0.6102, 0.1813, 0.6112], ["O", 0.75, 0.4905, 0.4449], ["O", 0.3265, 0.0362, 0.5325], ["O", 0.0704, 0.4792, 0.9212], ["P", 0.1846, 0.9247, 0.7918], ["O", 0.6328, 0.6778, 0.8975], ["O", 0.2815, 0.1374, 0.472], ["O", 0.255, 0.2971, 0.4255], ["O", 0.1198, 0.6355, 0.9849], ["O", 0.0686, 0.2476, 0.4668], ["O", 0.1263, 0.6881, 0.852], ["O", 0.6285, 0.6207, 0.509], ["P", 0.654, 0.3979, 0.4445], ["O", 0.365, 0.8831, 0.9881], ["P", 0.3216, 0.9878, 0.576], ["O", 0.348, 0.4273, 0.5546], ["O", 0.1408, 0.5668, 0.5989], ["O", 0.8568, 0.7566, 0.605], ["P", 0.6286, 0.6456, 0.5491], ["O", 0.0472, 0.7644, 0.6635], ["P", 0.404, 0.8745, 0.8467], ["O", 0.1421, 0.4951, 0.5338], ["O", 0.1603, 0.1255, 0.9922], ["O", 0.1329, 0.1741, 0.8245], ["O", 0.8597, 0.2804, 0.729], ["P", 0.5202, 0.0737, 0.6236], ["O", 0.3122, 0.9138, 0.814], ["O", 0.0811, 0.6241, 0.4758], ["P", 0.5384, 0.9999, 0.4654], ["O", 0.2187, 0.7119, 0.4221], ["O", 0.6, 0.3459, 0.4831], ["O", 0.1614, 0.7293, 0.5454], ["P", 0.863, 0.6311, 0.5922], ["O", 0.1564, 0.0517, 0.8836], ["O", 0.2667, 0.0149, 0.9435], ["O", 0.6942, 0.2758, 0.4221], ["O", 0.7367, 0.5875, 0.5721], ["P", 0.9711, 0.1952, 0.7482], ["O", 0.9492, 0.5643, 0.6861]]}, "structure_after_r2scan": {"lattice_angstrom": [[10.88, 0.0, 0.0], [0.0, 10.88, 0.0], [0.0, 0.0, 35.308]], "sites_fractional": [["Si", 0.0169, 0.0184, 0.3852], ["Si", 0.2196, 0.224, 0.3865], ["Si", 0.9858, 0.4771, 0.3802], ["Si", 0.2693, 0.7672, 0.3832], ["Si", 0.4738, 0.9697, 0.3828], ["Si", 0.7737, 0.2852, 0.3831], ["Si", 0.5371, 0.5222, 0.3845], ["Si", 0.7268, 0.7372, 0.3821], ["Si", 0.1263, 0.3675, 0.3451], ["Si", 0.3737, 0.1271, 0.3496], ["Si", 0.1244, 0.8761, 0.3471], ["Si", 0.3754, 0.6168, 0.3493], ["Si", 0.6328, 0.3831, 0.3435], ["Si", 0.8697, 0.1236, 0.3493], ["Si", 0.6202, 0.8743, 0.3444], ["Si", 0.8752, 0.6276, 0.3473], ["Si", 0.9955, 0.2452, 0.308], ["Si", 0.2506, 0.0021, 0.3086], ["Si", 0.0005, 0.7509, 0.3085], ["Si", 0.251, 0.4974, 0.3086], ["Si", 0.5001, 0.2508, 0.3093], ["Si", 0.749, 0.0009, 0.3084], ["Si", 0.4958, 0.7443, 0.3079], ["Si", 0.7556, 0.5063, 0.3061], ["Si", 0.125, 0.125, 0.2696], ["Si", 0.375, 0.375, 0.2696], ["Si", 0.125, 0.625, 0.2696], ["Si", 0.375, 0.875, 0.2696], ["Si", 0.625, 0.125, 0.2696], ["Si", 0.875, 0.375, 0.2696], ["Si", 0.625, 0.625, 0.2696], ["Si", 0.875, 0.875, 0.2696], ["Si", 0.0, 0.0, 0.2311], ["Si", 0.25, 0.25, 0.2311], ["Si", 0.0, 0.5, 0.2311], ["Si", 0.25, 0.75, 0.2311], ["Si", 0.5, 0.0, 0.2311], ["Si", 0.75, 0.25, 0.2311], ["Si", 0.5, 0.5, 0.2311], ["Si", 0.75, 0.75, 0.2311], ["Si", 0.125, 0.375, 0.1926], ["Si", 0.375, 0.125, 0.1926], ["Si", 0.125, 0.875, 0.1926], ["Si", 0.375, 0.625, 0.1926], ["Si", 0.625, 0.375, 0.1926], ["Si", 0.875, 0.125, 0.1926], ["Si", 0.625, 0.875, 0.1926], ["Si", 0.875, 0.625, 0.1926], ["Si", 0.0, 0.25, 0.1541], ["Si", 0.25, 0.0, 0.1541], ["Si", 0.0, 0.75, 0.1541], ["Si", 0.25, 0.5, 0.1541], ["Si", 0.5, 0.25, 0.1541], ["Si", 0.75, 0.0, 0.1541], ["Si", 0.5, 0.75, 0.1541], ["Si", 0.75, 0.5, 0.1541], ["Si", 0.125, 0.125, 0.1156], ["Si", 0.375, 0.375, 0.1156], ["Si", 0.125, 0.625, 0.1156], ["Si", 0.375, 0.875, 0.1156], ["Si", 0.625, 0.125, 0.1156], ["Si", 0.875, 0.375, 0.1156], ["Si", 0.625, 0.625, 0.1156], ["Si", 0.875, 0.875, 0.1156], ["Si", 0.0001, 0.9986, 0.0767], ["Si", 0.2538, 0.246, 0.0765], ["Si", 0.9886, 0.5053, 0.0773], ["Si", 0.2503, 0.7492, 0.0774], ["Si", 0.4989, 0.0004, 0.0775], ["Si", 0.7554, 0.2507, 0.0765], ["Si", 0.5028, 0.4978, 0.0756], ["Si", 0.7498, 0.7482, 0.0763], ["Si", 0.1336, 0.3913, 0.0457], ["Si", 0.3779, 0.1232, 0.0374], ["Si", 0.1289, 0.877, 0.0392], ["Si", 0.373, 0.6238, 0.038], ["Si", 0.636, 0.3765, 0.0379], ["Si", 0.877, 0.1224, 0.037], ["Si", 0.6172, 0.87, 0.0391], ["Si", 0.8634, 0.6192, 0.0362], ["Si", 0.015, 0.1495, 0.9856], ["Si", 0.2542, 0.9976, 0.9986], ["Si", 0.0122, 0.7373, 0.0048], ["Si", 0.214, 0.5308, 0.0024], ["Si", 0.5281, 0.229, 0.0031], ["Si", 0.7207, 0.0154, 0.0032], ["Si", 0.4633, 0.7796, 0.0005], ["Si", 0.7491, 0.4812, 0.9886], ["O", 0.0676, 0.5327, 0.4158], ["O", 0.2711, 0.3278, 0.8057], ["P", 0.5891, 0.6322, 0.9401], ["P", 0.3513, 0.4597, 0.806], ["O", 0.7341, 0.3596, 0.576], ["O", 0.8847, 0.8426, 0.4828], ["O", 0.5337, 0.0197, 0.4236], ["O", 0.3518, 0.6129, 0.5115], ["P", 0.0917, 0.6517, 0.4395], ["O", 0.5004, 0.7318, 0.9576], ["O", 0.8199, 0.1898, 0.6679], ["O", 0.254, 0.4578, 0.964], ["O", 0.0272, 0.2803, 0.9633], ["O", 0.8992, 0.5082, 0.6258], ["O", 0.6076, 0.7687, 0.5628], ["O", 0.1183, 0.6411, 0.734], ["O", 0.897, 0.9016, 0.9044], ["O", 0.9523, 0.9634, 0.424], ["O", 0.0281, 0.1694, 0.707], ["O", 0.3447, 0.4867, 0.6224], ["P", 0.8804, 0.4929, 0.671], ["O", 0.5548, 0.325, 0.8973], ["P", 0.6338, 0.2121, 0.503], ["O", 0.6176, 0.9561, 0.6026], ["P", 0.2041, 0.459, 0.922], ["O", 0.1893, 0.5655, 0.67], ["O", 0.7535, 0.4919, 0.6826], ["O", 0.8914, 0.3707, 0.3945], ["O", 0.2433, 0.5979, 0.9118], ["O", 0.5835, 0.8935, 0.4837], ["O", 0.3045, 0.7191, 0.6245], ["O", 0.4749, 0.298, 0.965], ["O", 0.5508, 0.752, 0.6331], ["O", 0.3441, 0.5145, 0.8438], ["O", 0.9644, 0.0712, 0.7738], ["O", 0.3495, 0.9605, 0.8868], ["O", 0.4195, 0.8707, 0.5819], ["O", 0.9879, 0.7408, 0.4239], ["O", 0.0508, 0.3633, 0.8344], ["O", 0.2168, 0.9901, 0.5969], ["O", 0.2052, 0.7616, 0.7873], ["O", 0.7714, 0.9436, 0.9651], ["O", 0.9605, 0.3737, 0.6793], ["O", 0.7605, 0.1741, 0.5036], ["P", 0.1, 0.617, 0.5623], ["P", 0.5471, 0.8284, 0.5999], ["O", 0.1208, 0.1181, 0.3991], ["O", 0.4327, 0.0896, 0.6001], ["P", 0.2121, 0.6998, 0.8818], ["O", 0.6808, 0.611, 0.9748], ["O", 0.2462, 0.3558, 0.9], ["P", 0.0585, 0.0496, 0.8443], ["O", 0.1266, 0.9279, 0.8258], ["O", 0.3485, 0.693, 0.733], ["P", 0.2252, 0.9555, 0.909], ["P", 0.6281, 0.2826, 0.5812], ["O", 0.226, 0.983, 0.7608], ["P", 0.9535, 0.3782, 0.9388], ["O", 0.3688, 0.9846, 0.4704], ["O", 0.5288, 0.4412, 0.4254], ["P", 0.2726, 0.0379, 0.5002], ["O", 0.3425, 0.7425, 0.8664], ["P", 0.248, 0.6587, 0.7577], ["O", 0.3719, 0.8683, 0.3967], ["O", 0.2426, 0.5388, 0.78], ["O", 0.6837, 0.3841, 0.9561], ["O", 0.5675, 0.2294, 0.5437], ["P", 0.0932, 0.6639, 0.6916], ["P", 0.2463, 0.603, 0.6311], ["O", 0.9577, 0.5854, 0.5635], ["P", 0.8985, 0.9206, 0.9449], ["O", 0.1874, 0.8167, 0.9112], ["O", 0.9762, 0.0367, 0.9575], ["P", 0.898, 0.8434, 0.4423], ["O", 0.7792, 0.8167, 0.4184], ["O", 0.8806, 0.3276, 0.9086], ["P", 0.9068, 0.2429, 0.694], ["P", 0.5569, 0.3733, 0.9353], ["O", 0.0904, 0.2692, 0.7689], ["P", 0.1378, 0.2896, 0.8133], ["O", 0.1529, 0.9826, 0.4976], ["O", 0.457, 0.4402, 0.7816], ["O", 0.5395, 0.0609, 0.6651], ["O", 0.5035, 0.5116, 0.9414], ["O", 0.5141, 0.5703, 0.5805], ["O", 0.6243, 0.1209, 0.9892], ["P", 0.2088, 0.2856, 0.4694], ["O", 0.542, 0.8686, 0.8571], ["O", 0.6207, 0.6413, 0.3958], ["P", 0.4299, 0.4616, 0.5885], ["O", 0.2801, 0.4043, 0.4867], ["O", 0.5348, 0.1258, 0.4845], ["P", 0.2839, 0.5017, 0.5189], ["O", 0.8912, 0.4562, 0.9716], ["O", 0.5069, 0.3487, 0.6], ["O", 0.9557, 0.8091, 0.9676], ["O", 0.642, 0.1744, 0.6092], ["O", 0.7471, 0.4872, 0.4493], ["O", 0.3514, 0.0321, 0.5381], ["O", 0.0593, 0.4733, 0.9269], ["P", 0.2256, 0.904, 0.7937], ["O", 0.6452, 0.6617, 0.9043], ["O", 0.2817, 0.1832, 0.4928], ["O", 0.2668, 0.2809, 0.4288], ["O", 0.1167, 0.6374, 0.9902], ["O", 0.0768, 0.2886, 0.473], ["O", 0.1114, 0.6792, 0.8562], ["O", 0.6373, 0.5837, 0.5181], ["P", 0.6515, 0.3955, 0.4453], ["O", 0.3628, 0.8843, 0.9932], ["P", 0.3389, 0.9921, 0.5817], ["O", 0.3559, 0.4218, 0.5532], ["O", 0.1395, 0.5628, 0.6032], ["O", 0.8901, 0.7434, 0.6146], ["P", 0.6313, 0.6276, 0.5564], ["O", 0.0973, 0.7839, 0.6744], ["P", 0.4104, 0.8675, 0.8559], ["O", 0.152, 0.5034, 0.5373], ["O", 0.1509, 0.1209, 0.0004], ["O", 0.1562, 0.1514, 0.8279], ["O", 0.8744, 0.2633, 0.7381], ["P", 0.5551, 0.068, 0.6249], ["O", 0.3526, 0.9083, 0.8169], ["O", 0.0956, 0.6311, 0.4799], ["P", 0.5154, 0.9927, 0.4666], ["O", 0.2124, 0.7082, 0.4227], ["O", 0.5974, 0.3387, 0.4839], ["O", 0.1418, 0.739, 0.5537], ["P", 0.8725, 0.622, 0.5992], ["O", 0.1312, 0.0344, 0.8884], ["O", 0.242, 0.0029, 0.9486], ["O", 0.6919, 0.2737, 0.4235], ["O", 0.7387, 0.5942, 0.5838], ["P", 0.9925, 0.1807, 0.7522], ["O", 0.9641, 0.5962, 0.688]]}, "definitions": "The barrier for holes is the channel's valence edge less the insulator's, and that for electrons is the insulator's conduction edge less the channel's. By our own rule, the glass's valence edge passes over one filled level for every 20 anions, which in oxides usually puts it 0.2 to 0.7 eV under the highest, and with nitrogen can put it further. Its conduction edge passes over up to as many empty levels that are spread over fewer than ten atoms.", "notes_on_the_results": {"why_null": "Most of this design's stacks have no gap, so charge can cross their interfaces and pin the line-up. The mean barriers are left null, as are those of each stack with no gap."}, "run_times": ["r²SCAN and HSE06 on the channel's crystal in our DFT code (8 atoms): 26 s on 16 vCPUs (Intel Xeon).", "melt, quench and vibrations of the glass with PET-MAD, 6 runs (112 atoms): 2,227 to 4,585 s each on 4 vCPUs (AMD EPYC).", "r²SCAN relaxation of the glass in our DFT code, 6 runs (112 atoms): 419 to 1,302 s each on 16 vCPUs (AMD EPYC, Intel Xeon).", "levels of the glass in our DFT code, once with HSE06 and twice with dielectric-dependent PBE0, 6 runs (112 atoms): 231 to 445 s each on 16 vCPUs (AMD EPYC, Intel Xeon).", "melt and quench of the insulator on the channel with PET-MAD, 10 runs (223 atoms): 737 to 2,651 s each on 16 vCPUs (AMD EPYC, Intel Xeon).", "r²SCAN relaxation of the stack in our DFT code, 10 runs (223 atoms): 183 to 403 s each on 16 vCPUs (AMD EPYC, Intel Xeon)."]}